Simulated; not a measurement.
{"formula": "CuHg2GaSe4", "space_group": "I-42m", "property": "electronic permittivity and Born charges", "method": {"name": "HSE06 perturbation theory, with the ions held, on the structure from r²SCAN+rVV10", "program": "dft", "known_error": "In our tests of HSE06 on 19 crystals without moments, the electronic permittivity was typically 2% from the measured one, and at worst 35% too low."}, "notes": ["HSE06, or a U, can also open a gap in a crystal that is really a metal, and an insulator's response then doesn't apply to it.", "The structure's stability wasn't tested in HSE06.", "The remaining notes are on the crystal's structure and ground state.", "The ground state's two gaps alone don't show whether spin–orbit coupling has inverted the bands.", "r²SCAN+rVV10 puts Cu's and Ag's filled d levels too high, so such a compound's gap is typically 0.6 to 1.1 eV too narrow, and can close."], "caution": "Some of these results are doubtful; see the notes after them.", "values": {"electronic_permittivity": null, "refractive_index": null, "principal_refractive_indices": null, "birefringence": null, "reflectance_below_the_gap": null, "electronic_polarisability_Å3_per_formula_unit": null, "electronic_permittivity_tensor": null, "born_charges_e": null}, "structure": {"cell": {"a": 5.789, "c": 11.952}, "sites": [["Cu", "2a", 0, 0, 0], ["Hg", "4d", 0, 0.5, 0.25], ["Ga", "2b", 0, 0, 0.5], ["Se", "8i", 0.2486, 0.2486, 0.1085]], "relaxed_in": "r²SCAN+rVV10", "starting_structure": "a calculated one, made by putting other elements into a structure from the Materials Project or the Crystallography Open Database and relaxing it with the learned potential PET-OMat"}, "ground_state": {"method": "r²SCAN+rVV10", "program": "dft", "energy_above_hull_meV_per_atom": 24, "magnetic_order": "none"}, "notes_on_the_results": {"notes": ["The numbers that follow are only as calculated, and are too unsure to count as results. The response to a field didn't converge with the k-points of our usual mesh, and no finer one was run.", "Electronic permittivity ε∞, with the ions held: 8.80 in the plane of a and b and 8.71 along c, with a mean of 8.77. Well below the gap and above the vibrations, the mean gives a refractive index of 2.961, and the birefringence is 0.015, with the lower index for a field along c.", "Born charges in e, as means over directions: Cu +1.12, Hg +2.94, Ga +2.67, Se −2.42 (principal values −3.04, −2.57 and −1.66).", "The crystal has no gap in r²SCAN+rVV10, and a separate run found one of 0.48 eV in HSE06. Band gap in HSE06, with spin–orbit coupling: 0.38 eV, against 0.48 eV without it.", "Where the gap without exact exchange is narrow or closed, as it is here, HSE06's electronic permittivity can be far off."]}, "run_times": {"this_property": ["HSE06 single point (8 atoms, 36 k-points): 22 s on 16 vCPUs (AMD EPYC).", "HSE06 DFPT permittivity and Born charges with their ground state (8 atoms, 36 k-points): 18 min on 16 vCPUs (AMD EPYC).", "Together these used 4.8 vCPU-hours."]}}